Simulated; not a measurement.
{"formula": "Cu2AuZn5", "space_group": "Fmmm", "property": "relaxed structure and formation energy", "method": {"name": "r²SCAN", "program": "dft", "known_error": "On alloys and other crystals with few anions or none in our tests, it missed measured formation enthalpies by 0.05 eV per atom and volumes by 1.5% on average. Its competing phases and elements may have used any of our builds. Put on one zero, their energies agreed within 0.13 meV per atom in nine of ten, but about one magnetic run in fifty ended in another state."}, "notes": ["DFT took every step of the relaxation. No distortion of lower symmetry was looked for, except any that an order of spins or orbitals brings, so the crystal may be unstable against one.", "The values with spin–orbit coupling rest on a further run, with no atom moved. All the others leave it out.", "The hull is built from a list of measured and predicted phases of these elements, in the same method. Most of those were relaxed by a learned potential and then loosely by DFT, which in a few left the potential's cell as it was.", "In our tests the cohesive energies of 22 transition metals missed by 0.4 eV per atom on average, and a compound carries its elements' errors in proportion.", "The states at the Fermi level are averaged over about 0.1 eV.", "A label such as Zn1 counts that element's sites, in the structure's order.", "The formation energy is relative to fcc Cu, fcc Au and hcp Zn.", "Our list of phases has no other structure of this formula, so none was compared."], "caution": "Some of these results are doubtful; see the notes after them.", "values": {"formation_energy_eV_per_atom": -0.111, "energy_above_hull_meV_per_atom": 41, "cohesive_energy_eV_per_atom": 2.43, "band_gap_eV": 0.0, "states_at_fermi_level_per_eV_per_atom": 0.22, "unenhanced_sommerfeld_coefficient_mJ_per_K2_per_mol_of_atoms": 0.53, "density_g_per_cm3": 9.9, "volume_Å3_per_atom": 13.65, "magnetic_order": "none", "formation_energy_with_spin_orbit_eV_per_atom": -0.117, "band_gap_with_spin_orbit_eV": 0.0, "states_at_fermi_level_with_spin_orbit_per_eV_per_atom": 0.22, "dimensions_of_bonding": 3, "is_polar": false, "nearest_neighbours_Å": {"Cu–Zn": 2.57, "Zn–Zn": 2.6, "Au–Zn": 2.7}, "neighbours": {"Cu": "9 Zn (4 at 2.57, 4 at 2.63 and 1 at 2.74 Å), 2 Cu at 2.75 Å and 1 Au at 2.84 Å [cuboctahedron]", "Au": "10 Zn (8 at 2.70 and 2 at 2.75 Å) and 2 Cu at 2.84 Å [cuboctahedron]", "Zn1": "8 Zn at 2.70 Å, 2 Cu at 2.74 Å and 2 Au at 2.75 Å [cuboctahedron]", "Zn2": "4 Cu (2 at 2.57 and 2 at 2.63 Å), 6 Zn at 2.60 to 2.98 Å and 2 Au at 2.70 Å [cuboctahedron]"}, "lowest_mixture_of_other_formulas": [{"formula": "Cu5Zn8", "space_group": "I-43m", "share_of_atoms": 0.65, "formation_energy_eV_per_atom": -0.126, "structure_is_from": "the Materials Project"}, {"formula": "Au2Zn3", "space_group": "Cmcm", "share_of_atoms": 0.25, "formation_energy_eV_per_atom": -0.211, "structure_is_from": "Alexandria"}, {"formula": "AuZn3", "space_group": "Pm-3n", "share_of_atoms": 0.1, "formation_energy_eV_per_atom": -0.18, "structure_is_from": "the Materials Project"}], "energy_above_that_mixture_meV_per_atom": 41, "lower_form_from_a_second_start": {"space_group": "I4/mmm", "cell": {"a": 4, "c": 13.623}, "sites": [["Cu", "4e", 0, 0, 0.2512], ["Au", "2a", 0, 0, 0], ["Zn", "2b", 0, 0, 0.5], ["Zn", "8g", 0, 0.5, 0.1357]]}}, "structure": {"cell": {"a": 5.491, "b": 7.128, "c": 11.161}, "sites": [["Cu", "8i", 0, 0, 0.2549], ["Au", "4a", 0, 0, 0], ["Zn", "4b", 0, 0, 0.5], ["Zn", "16j", 0.25, 0.25, 0.1336]], "relaxed_in": "r²SCAN", "before_relaxation": {"source": "a calculated one from the Alexandria database", "space_group": "Fmmm", "cell": {"a": 5.557, "b": 7.279, "c": 11.305}, "sites": [["Cu", "8i", 0, 0, 0.2541], ["Au", "4a", 0, 0, 0], ["Zn", "4b", 0, 0, 0.5], ["Zn", "16j", 0.25, 0.25, 0.1334]]}}, "notes_on_the_results": {"notes": ["Started from a learned potential's guess instead, DFT relaxes the crystal into another form, with space group I4/mmm and 13.62 Å³ per atom, which is 9 meV per atom lower, and which the energy above the hull doesn't count.", "Neighbours in that form: Cu has 8 Zn (4 at 2.52 and 4 at 2.54 Å) and 4 Cu at 2.83 Å [distorted cuboctahedron]. Au has 12 Zn (8 at 2.72 and 4 at 2.83 Å) [cuboctahedron]. Zn1 has 8 Zn at 2.72 Å and 4 Au at 2.83 Å [cuboctahedron]. Zn2 has 4 Cu (2 at 2.52 and 2 at 2.54 Å), 2 Au at 2.72 Å and 6 Zn (2 at 2.72 and 4 at 2.83 Å). The shortest Cu–Au distance is 3.42 Å.", "The other values and the later notes are of the crystal, and not of that form.", "No lower state came from starting with parallel spins."]}, "run_times": {"relaxation_and_ground_state": ["The learned potential PET-MAD, first guess at the structure, which DFT may not use (8 atoms): 14 s on 4 vCPUs (AMD EPYC).", "r²SCAN single point, 9 runs (8 atoms): from 9 s (320 k-points, light settings) to 24 s (972 k-points) on 4 vCPUs (AMD EPYC), summing to 2.0 min.", "r²SCAN relaxation, 5 runs (8 atoms): from 9 s (384 k-points, 6 steps) to 38 s (864 k-points, 16 steps) on 16 vCPUs (AMD EPYC), summing to 86 s.", "r²SCAN relaxation (8 atoms, 128 k-points, 5 steps): 13 s on 4 vCPUs (AMD EPYC).", "r²SCAN single point with band energies (8 atoms, 432 k-points, bands at 343 k-points): 12 s on 16 vCPUs (AMD EPYC).", "r²SCAN single point with density of states (8 atoms, 189 k-points, 1,512-point k-mesh for the density of states): 20 s on 4 vCPUs (AMD EPYC).", "r²SCAN+SOC single point with density of states (8 atoms, 189 k-points, 1,512-point k-mesh for the density of states): 20 s on 16 vCPUs (AMD EPYC).", "Together these used 43 vCPU-minutes."]}}